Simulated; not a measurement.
{"formula": "CaTa4O11", "space_group": "P6_322", "property": "surface energy and band edges", "of": {"face": "(1 0 -1 0)", "termination": "2 O, with 2 O at 0.29 Å and 2 Ta at 0.41 Å beneath it as cut"}, "method": {"name": "r²SCAN on a slab, with HSE06 for the band edges that are marked so", "program": "dft", "known_error": "In our tests on ten faces, ionisation energies were on average 0.4 eV off in HSE06 and 0.8 in r²SCAN, and up to 1.1 and 1.7 too low (MgO), and seven faces' affinities 0.3 and 0.4 eV off on average, and up to 0.9 and 1.2; the surface energy is untested."}, "notes": ["The band edges are the crystal's own, and leave out the face's states in the gap.", "The cut breaks 15.7 Ta–O (1.98 to 2.46 Å) and 5.2 Ca–O (2.46 Å) bonds per nm², for the two new faces together.", "The slab is bare and stoichiometric. A learned potential (PET-OMat) chose its cut and starting positions, from which r²SCAN relaxed it, with its middle held. A reconstruction may have been missed.", "The remaining notes are on the crystal's structure and ground state.", "In a wide-gap oxide of Ti, V, Nb, Ta, Mo or W, the gap in r²SCAN is typically 0 to 15% below the measured edge of absorption, by our tests.", "With spin–orbit coupling a gap in r²SCAN is usually too narrow, so it needn't be nearer the real one than the gap without."], "caution": "Some of these results are doubtful; see the notes after them.", "structure": {"cell": {"a": 6.221, "c": 12.287}, "sites": [["Ca", "2c", "1/3", "2/3", 0.25], ["Ta", "2d", "1/3", "2/3", 0.75], ["Ta", "6g", 0.6415, 0, 0], ["O", "4f", "1/3", "2/3", 0.034], ["O", "6g", 0.2457, 0, 0], ["O", "12i", 0.0545, 0.4343, 0.6557]], "relaxed_in": "r²SCAN", "starting_structure": "a measured one from the Crystallography Open Database", "slab": {"atoms": 96, "thickness_A": 16.2, "surface_cell": {"a": 6.22, "b": 12.29, "gamma": 90.0}}}, "values": {"surface_energy_J_per_m2": 1.41, "ionisation_energy_eV": 7.16, "electron_affinity_eV": 3.08, "ionisation_energy_hse06_eV": 7.89, "electron_affinity_hse06_eV": 2.74, "gap_at_face_eV": 3.55, "filled_surface_states_above_valence_top_eV": 0.54, "tensile_surface_stress_averaged_over_directions_N_per_m": 2.3, "outer_atoms_move_out_from_slab_middle_A": {"O": 0.13}}, "ground_state": {"method": "r²SCAN", "program": "dft", "energy_above_hull_meV_per_atom": 0, "magnetic_order": "none"}, "notes_on_the_results": {"notes": ["The surface stress isn't converged with thickness: a thinner slab gives 1.1 N/m.", "The values leave out spin–orbit coupling, which takes the crystal's gap from 4.09 to 3.88 eV, and can move both band edges."]}, "run_times": {"this_property": ["The learned potential PET-OMat, first guess at the structure, which DFT may not use (32 atoms): 13 s on 4 vCPUs (Intel Xeon).", "The learned potential PET-OMat, screening and relaxations of candidate slabs, 4 runs: from 3.1 min (at most 128 atoms, 1 face) to 12 min (at most 128 atoms, 9 faces) on 16 vCPUs, summing to 30 min.", "r²SCAN relaxation in a fixed cell, 6 runs (cell with vacuum): from 1.9 min (64 atoms, 6 k-points, 5 steps) to 49 min (192 atoms, 4 k-points, 7 steps) on 16 vCPUs, summing to 2.1 h.", "r²SCAN single point, 7 runs (cell with vacuum): from 61 s (64 atoms, 8 k-points) to 16 min (160 atoms, 8 k-points) on 16 vCPUs, summing to 33 min.", "r²SCAN single point, 4 runs: from 28 s (32 atoms, 32 k-points) to 2.7 min (32 atoms, 48 k-points) on 4 vCPUs (Intel Xeon), summing to 6.9 min.", "r²SCAN single point with band energies, 3 runs (cell with vacuum): from 7.8 min (96 atoms, 8 k-points, bands at 14 k-points) to 44 min (160 atoms, 8 k-points, bands at 14 k-points) on 16 vCPUs, summing to 77 min.", "r²SCAN single point with band energies, 2 runs (32 atoms, bands at 1 k-point): 20 s (18 k-points) and 23 s (32 k-points) on 4 vCPUs (Intel Xeon).", "HSE06 single point with band energies (32 atoms, 18 k-points, bands at 2 k-points): 62 s on 16 vCPUs (AMD EPYC).", "HSE06 single point (128 atoms, 2 k-points, cell with vacuum): 28 min on 32 vCPUs (AMD EPYC).", "HSE06 single point (64 atoms, 2 k-points, cell with vacuum): 11 min on 16 vCPUs (Intel Xeon).", "Together these used 89 vCPU-hours.", "These runs were for 3 cuts of its faces together."]}}